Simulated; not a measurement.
{"material": "amorphous Hf₅₉Ti₄₁ oxide", "family": "amorphous high-κ oxides", "design": {"base": "Hf", "second": "Ti", "second_percent": 41, "third": null, "third_percent": 0, "fourth": null, "fourth_percent": 0, "nitrogen": 0}, "nominal_atomic_percent": {"Hf": 19.67, "O": 66.67, "Ti": 13.67}, "method": "The learned potential PET-MAD-S 1.6 cooled 6 melts of about 102 atoms (starting temperature 4100 to 4400 K) at 89 to 97 K/ps, with its pressure corrected to DFT's, to 45% of their starting temperature, and then to 300 K in a few ps. r²SCAN+rVV10 then relaxed each glass's atoms and volume at 0 K. Springs kept the hot anions from pairing. So fast a quench leaves more disorder than a real glass has, and the composition may really crystallise or unmix. VASP then calculated the cells in r²SCAN+rVV10 at one k-point, without spin. A cell counts as relaxed if no force is over 0.15 eV/Å. A learned potential proposes how the ions follow a strain or a field, and directions in which it slides are pinned. That can leave one cell's modulus a fifth too high. The moduli are Voigt's averages, an upper bound. Neighbours are counted within 1.32 times the cation's usual distance to its three nearest anions, and their means are over the cations. The mean bond length averages each kind of bond's median. The formation energy is from the elements' crystals and molecules, whose runs had their own cutoff and k-meshes, with no correction. The electrons' responses are plain r²SCAN's. The spectrum is of independent electrons on a finer mesh, with the empty bands raised by HSE06's shift. Tauc's line is fitted where α is 30,000 to 200,000 per cm, and no gap is given where it ends well below the cells' lowest transitions. The index is at 633 nm, from ε∞ in a finite field, with that spectrum's dispersion.", "check_against_measurements": {"summary": "Against measurements on dense films and bulk glasses of oxides and oxynitrides, this method's mean error, and its root-mean-square error in a change, were: density 1% low and 5% (45 cases); Young's modulus 18% low and 21% (29 cases); index 1% high and 3% (34 cases); dielectric constant κ 3% low and 37% (76 cases); Tauc gap 13% low and 23% (31 cases, and 1 with no value). Over amorphous materials of all sorts, they were 1% high and 2% for 50 bond lengths, and 1% high and 13% for 53 coordination numbers. No formation energy or thermal conductivity was compared.", "properties": {"density": {"bar": "met", "least_change_taken_as_resolved": "12%"}, "Young's modulus": {"bar": "missed, with an error in a change of 21% (23% among films), against a bar of 11% and 64% for predicting no change", "least_change_taken_as_resolved": "26%"}, "refractive index": {"bar": "missed, with an error in a change of 4.1% among films, against a bar of 3.5% and 19% for predicting no change", "least_change_taken_as_resolved": "7%"}, "dielectric constant κ": {"bar": "missed, with an error in a change of 37% (45% among films), against a bar of 15% and 90% for predicting no change", "least_change_taken_as_resolved": "57%"}, "Tauc gap": {"bar": "missed, with an error in a change of 23%, against a bar of 9% and 39% for predicting no change", "least_change_taken_as_resolved": "26%"}, "mean bond length": {"bar": "missed, with an error in a change of 2.7% among films, against a bar of 2% and 22% for predicting no change", "least_change_taken_as_resolved": "4%"}, "mean coordination number": {"bar": "missed, with an error in a change of 13% (15% among films), against a bar of 10% and 69% for predicting no change", "least_change_taken_as_resolved": "17%"}}}, "density_g_per_cm3": {"mean": 7.322, "standard_error": 0.062, "cells": 6}, "youngs_modulus_gpa": {"mean": 141.09, "standard_error": 8.293, "cells": 6}, "refractive_index": {"mean": 2.213, "standard_error": 0.019, "cells": 4}, "static_dielectric_constant": {"mean": 21.477, "standard_error": 1.153, "cells": 4}, "tauc_gap_ev": {"mean": 4.184, "standard_error": 0.059, "cells": 4}, "mean_coordination": {"mean": 6.128, "standard_error": 0.03, "cells": 6}, "mean_bond_length_angstrom": {"mean": 2.041, "standard_error": 0.002, "cells": 6}, "formation_energy_ev_per_atom": {"mean": -3.552, "standard_error": 0.006, "cells": 6}, "reuss_lower_bound_on_youngs_modulus_gpa": 122.558, "neighbours": {"Hf": {"O": {"number": 6.575, "median_distance_angstrom": 2.106}}, "O": {"Hf": {"number": 1.943, "median_distance_angstrom": 2.106}, "Ti": {"number": 1.121, "median_distance_angstrom": 1.929}}, "Ti": {"O": {"number": 5.482, "median_distance_angstrom": 1.929}}}, "spectrum": {"note": "Near and below the gap it includes the defect states that so fast a quench leaves.", "photon_energy_ev": [3.2, 3.7, 4.2, 4.7, 5.2, 5.7, 6.2, 6.7, 7.2], "epsilon_2": [0.0, 0.0, 0.025, 0.559, 1.869, 3.287, 3.882, 4.024, 4.451]}, "notes_on_the_results": {"remarks": ["HSE06's highest filled and lowest empty levels at Γ, which may be a defect's, lie 4.18, 4.22, 4.41, 3.95 eV apart in the cells. It puts the six levels on each side of the gap 1.22 eV further apart, on average, than r²SCAN does.", "Tauc's line is fitted to the cells' mean r²SCAN spectrum of independent electrons, raised by that much, where α is 30,000 to 200,000 cm⁻¹. α first reaches 10,000 cm⁻¹ at 4.40 eV and 100,000 cm⁻¹ at 4.95 eV.", "The cells' own indices are 2.219, 2.159, 2.228, 2.245, and those cells' mean density is 7.301 g/cm³."]}, "run_times": ["melt and quench on the learned potential PET-MAD-S 1.6 (with VASP's single points, to correct its pressure), 3 runs (102 atoms): 5,395 to 6,738 s each on 4 vCPUs (AMD EPYC).", "r²SCAN+rVV10 relaxation in VASP, 6 runs (99 to 102 atoms): 433 to 1,187 s each on 16 vCPUs (AMD EPYC, Intel Xeon).", "r²SCAN response to a field in VASP, 4 runs (102 atoms): 888 to 1,934 s each on 16 vCPUs (AMD EPYC, Intel Xeon).", "r²SCAN+rVV10 force constants in VASP, 4 runs (102 atoms): 697 to 2,130 s each on 16 vCPUs (AMD EPYC, Intel Xeon).", "r²SCAN+rVV10 elastic constants in VASP, 6 runs (99 to 102 atoms): 1,168 to 3,913 s each on 16 vCPUs (AMD EPYC, Intel Xeon).", "HSE06 levels in VASP, 4 runs (102 atoms): 179 to 369 s each on 16 vCPUs (AMD EPYC, Intel Xeon).", "r²SCAN optical spectrum in VASP, 4 runs (102 atoms): 530 to 974 s each on 16 vCPUs (AMD EPYC, Intel Xeon).", "melt and quench on the learned potential PET-MAD-S 1.6, 3 runs (99 to 102 atoms): 3,831 to 4,366 s each on 4 vCPUs (Intel Xeon)."]}